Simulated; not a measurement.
{"formula": "Ca2MnVO7", "space_group": "Cm", "property": "electric field gradients and quadrupole couplings", "method": {"name": "r²SCAN+U (U = 1.7 eV on Mn and 1 eV on V)", "program": "dft", "known_error": "In our tests on 74 crystals, none a known magnet or with a U, 83 quadrupole couplings lay typically 10% from the measured ones, but small ones can be far off, and in four salts with nearly degenerate d orbitals Fe's Mössbauer splittings were mostly 1.6 to 3 times too large."}, "notes": ["The gradients are for atoms at rest. Vzz is the tensor's principal value of largest size. A coupling is the size of eQVzz/h, for the isotope's tabulated quadrupole moment Q (Stone, IAEA, INDC(NDS)-0833, 2021). A site's number counts its element's sites in the structure's order.", "The gradients are those of the magnetic state, whose order, uneven filling of the orbitals or slight distortion can give a site a gradient or an asymmetry that the structure's symmetry forbids. Where it makes a site's atoms differ, the largest is given. An NQR line leaves out the hyperfine field of that order, which would split it.", "The remaining notes are on the crystal's structure and ground state.", "In our tests on oxides, the gap in r²SCAN with a U missed measured ones by 0.5 eV on average, and was about as often too wide as too narrow.", "r²SCAN+U can choose the wrong magnetic order, or give one to a crystal that really has none."], "caution": "Some of these results are doubtful; see the notes after them.", "structure": {"cell": {"a": 7.17, "b": 9.272, "c": 4.909, "beta": 101.78}, "sites": [["Ca", "4b", 0, 0.1949, 0], ["Mn", "2a", 0.2696, 0, 0.5907], ["V", "2a", 0.7195, 0, 0.4127], ["O", "2a", 0.1206, 0, 0.2827], ["O", "2a", 0.4958, 0, 0.5069], ["O", "2a", 0.8861, 0, 0.712], ["O", "4b", 0.2386, 0.3502, 0.2216], ["O", "4b", 0.2611, 0.1503, 0.7746]], "relaxed_in": "r²SCAN+U (U = 1.7 eV on Mn and 1 eV on V)", "starting_structure": "a calculated one from the Open Quantum Materials Database"}, "values": {"sites": {"Ca": {"Vzz_1e21_V_per_m2": 2.47, "asymmetry": 0.68, "isotope": "43Ca", "quadrupole_coupling_size_MHz": 2.43, "highest_NQR_line_MHz": 0.496}, "Mn": {"Vzz_1e21_V_per_m2": 1.7, "asymmetry": 0.88, "isotope": "55Mn", "quadrupole_coupling_size_MHz": 13.6, "highest_NQR_line_MHz": 3.65}, "V": {"Vzz_1e21_V_per_m2": 3.73, "asymmetry": 0.39, "Vzz_axis": "towards a neighbouring O", "isotope": "51V", "quadrupole_coupling_size_MHz": 4.69, "highest_NQR_line_MHz": 0.988}, "O1": {"Vzz_1e21_V_per_m2": 7.76, "asymmetry": 0.28, "isotope": "17O", "quadrupole_coupling_size_MHz": 4.81, "highest_NQR_line_MHz": 1.42}, "O2": {"Vzz_1e21_V_per_m2": 8.42, "asymmetry": 0.1, "isotope": "17O", "quadrupole_coupling_size_MHz": 5.21, "highest_NQR_line_MHz": 1.56}, "O3": {"Vzz_1e21_V_per_m2": 2.26, "asymmetry": 0.32, "isotope": "17O", "quadrupole_coupling_size_MHz": 1.4, "highest_NQR_line_MHz": 0.412}, "O4": {"Vzz_1e21_V_per_m2": -2.07, "asymmetry": 0.92, "isotope": "17O", "quadrupole_coupling_size_MHz": 1.28, "highest_NQR_line_MHz": 0.343}, "O5": {"Vzz_1e21_V_per_m2": 7.6, "asymmetry": 0.22, "isotope": "17O", "quadrupole_coupling_size_MHz": 4.7, "highest_NQR_line_MHz": 1.4}}}, "ground_state": {"method": "r²SCAN+U", "program": "dft", "energy_above_hull_meV_per_atom": 98, "magnetic_order": "antiferromagnetic"}, "notes_on_the_results": {"notes": ["By Löwdin's projections, V's d orbitals hold 3.24 electrons, and dxy + dx²−y² − (dxz + dyz)/2 − dz² is +0.15, with z along the axis of Vzz. These counts move charge from anions to cations, so they compare only between sites with like neighbours, and to about 0.03 electron. A positive imbalance makes Vzz more positive, but uneven p orbitals, which aren't counted, often outweigh it.", "Where the asymmetry is near 1, Vzz's sign and axis say little.", "The remaining notes are on the crystal's structure and ground state.", "The electrons with a U may settle in several states, and this is the lowest that a search found in this cell."]}, "run_times": {"this_property": ["r²SCAN+U single point with electric field gradients (22 atoms, 128 k-points, spin-polarised): 30 s on 16 vCPUs (AMD EPYC).", "r²SCAN+U single point (22 atoms, 128 k-points, spin-polarised): 45 s on 16 vCPUs (AMD EPYC).", "Together these used 20 vCPU-minutes."]}}